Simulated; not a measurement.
{"formula": "AgCd2GaS4", "space_group": "I-42m", "property": "point defect", "of": {"defect": "Ga on Cd's site"}, "method": {"name": "r²SCAN supercell at one k-point, searched from several starting structures in PBEsol, corrected for its size, and set against HSE06's band edges", "program": "VASP 6.6.1, with our DFT code for the band edges and the permittivity, and pydefect 0.10.1 for the correction"}, "notes": ["Charges from +1 to −1 were calculated, in a supercell of 48 atoms whose images lie 10.7 Å apart. There, at one mean-value k-point, away from Γ, VASP relaxed ten defect structures with PBEsol, and then, with r²SCAN, the best at each charge that the defect held. A relaxation stops, often at its first step in the second functional, once it is predicted to gain under 4 meV more in the first or 8 meV in the second, and that gain is counted. One that runs out of steps may have up to 50 meV left. The size correction (after Kumagai and Oba) uses a static permittivity of 9.0 to 9.2 by axis.", "Only the nearest neighbours are listed, so longer bonds may be left out.", "The remaining notes are on the crystal's structure and ground state.", "r²SCAN puts Cu's and Ag's filled d levels too high, so such a compound's gap is typically 0.6 to 1.1 eV too narrow, and can close."], "caution": "Some of these results are doubtful; see the notes after them.", "structure": {"cell": {"a": 5.829, "c": 11.036}, "sites": [["Ag", "2a", 0, 0, 0], ["Cd", "4d", 0, 0.5, 0.25], ["Ga", "2b", 0, 0, 0.5], ["S", "8i", 0.2292, 0.2292, 0.3834]], "relaxed_in": "r²SCAN", "starting_structure": "a calculated one from the Alexandria database"}, "values": {"host_band_gap_eV": 2.1, "stable_charges": [1, 0], "transition_levels": [{"charges": "+1/0", "above_valence_band_eV": 2.07, "below_conduction_band_eV": 0.03, "kind": "shallow donor"}], "formation_energy_with_fermi_level_at_valence_band_top_eV": {"+1": -1.04, "0": 1.03, "-1": 3.81}, "formation_energy_with_fermi_level_in_mid_gap_eV": 0.01, "growth_for_these_energies": {"favours_the_defect": "most", "chemical_potentials_from_elements_at_0_K_eV": {"Ga": -1.0, "Cd": -0.85}, "in_equilibrium_with": ["elemental Ag", "solid CdS from the Materials Project", "solid AgGaS₂ from the Materials Project", "solid CdGa₂S₄ from the Materials Project"]}, "opposite_growth": {"chemical_potentials_from_elements_at_0_K_eV": {"Ga": -2.29, "Cd": -1.58}, "in_equilibrium_with": ["solid CdS from the Materials Project", "solid AgGaS₂ from the Materials Project", "solid AgS₂ (structure by analogy)", "solid Ag₂S from the Materials Project"], "adds_to_formation_energy_eV": 0.56}}, "ground_state": {"method": "r²SCAN", "program": "our DFT code", "energy_above_hull_meV_per_atom": 1, "magnetic_order": "none"}, "notes_on_the_results": {"notes": ["Aligned by the mean electrostatic potential, HSE06's valence-band top lies 0.46 eV below r²SCAN's, and its conduction-band bottom 0.21 eV above r²SCAN's, whose gap is 1.43 eV with the supercell's settings. Unless it is said below, a deep level stays put while those edges move, so its depth changes by that edge's shift.", "The level (+1/0) is shallow: no deeper state of its electron was found by a search that began in PBEsol, and a hydrogen-like model with a calculated band mass of 0.18 free-electron masses binds it by roughly 0.029 eV. No negative state was found to be stable in the gap (though the crossing (+1/−1) lies only 0.33 eV inside the conduction band).", "At a charge of +1, it has 4 S at 2.32 Å, where Cd had 4 S at 2.54 Å.", "At a charge of −1 it or the atoms near it can rearrange, but the best such structure that was found misses being stable by 0.68 eV where it comes nearest: it has 3 S at 2.51 to 2.58 Å, 1 Ag at 2.74 Å and 1 Cd at 2.94 Å, where Cd had 4 S at 2.54 Å (of which 1 S is now 3.79 Å away), and lies 1.5 Å off the site.", "With the Fermi level less than 1.04 eV above the valence-band top its energy is below zero, so it would form until it had pushed the Fermi level back.", "Another form of this crystal is 2 meV per atom lower, so this one may be unstable to a distortion that this supercell can't hold."], "on_the_method": {"known_error": "This sort of defect wasn't checked systematically, but donors' levels deeper than 0.1 eV were 0.4 eV from measured ones on average, and anion vacancies' 0.6 eV; formation energies were 0.5 eV off for Schottky and Frenkel pairs, nearly all in halides, and a like calculation of neutral oxygen vacancies was 0.8 eV off."}}, "run_times": {"this_property": ["Our DFT code, r²SCAN single point (8 atoms, 75 k-points): 6 s on 4 vCPUs (AMD EPYC).", "Our DFT code, HSE06 single point with band energies (8 atoms, 75 k-points, bands at 2 k-points): 48 s on 16 vCPUs (AMD EPYC).", "Our DFT code, r²SCAN single point with band energies (8 atoms, 5×5×5 k-mesh, bands at 4 k-points): 8 s on 4 vCPUs (AMD EPYC).", "Our DFT code, r²SCAN DFPT Γ-point phonons, permittivity and Born charges with their ground state (8 atoms, 147 k-points, further k-points of its own for the field's response): 43 s on 16 vCPUs (AMD EPYC).", "pydefect, finite-size charge corrections, 15 runs: 2 to 4 s each on 4 vCPUs (AMD EPYC), summing to 34 s.", "Its runs, timed or not, include those on the perfect crystal, and any on an element, but not those behind its hull of competing phases."]}}